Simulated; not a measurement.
{"formula": "CuZn2AlSe4", "space_group": "I-42m", "property": "point defect", "of": {"defect": "Al on Zn's site"}, "method": {"name": "r²SCAN supercell at one k-point, searched from several starting structures in PBEsol, corrected for its size, and set against HSE06's band edges", "program": "VASP 6.6.1, with our DFT code for the band edges and the permittivity, and pydefect 0.10.1 for the correction", "known_error": "This sort of defect wasn't checked systematically, but donors' levels deeper than 0.1 eV were 0.4 eV from measured ones on average, and anion vacancies' 0.6 eV; formation energies were 0.5 eV off for Schottky and Frenkel pairs, nearly all in halides, and a like calculation of neutral oxygen vacancies was 0.8 eV off."}, "notes": ["Charges from +1 to −1 were calculated, in a supercell of 48 atoms whose images lie 10.5 Å apart. There, at one mean-value k-point, away from Γ, VASP relaxed ten defect structures with PBEsol, and then, with r²SCAN, the best at each charge that the defect held. A relaxation stops, often at its first step in the second functional, once it is predicted to gain under 4 meV more in the first or 8 meV in the second, and that gain is counted. One that runs out of steps may have up to 50 meV left. The size correction (after Kumagai and Oba) uses a static permittivity of 9.3.", "Only the nearest neighbours are listed, so longer bonds may be left out.", "The remaining notes are on the crystal's structure and ground state.", "r²SCAN puts Cu's and Ag's filled d levels too high, so such a compound's gap is typically 0.6 to 1.1 eV too narrow, and can close."], "structure": {"cell": {"a": 5.633, "c": 11.182}, "sites": [["Cu", "2a", 0, 0, 0], ["Zn", "4d", 0, 0.5, 0.25], ["Al", "2b", 0, 0, 0.5], ["Se", "8i", 0.2485, 0.2485, 0.3781]], "relaxed_in": "r²SCAN", "starting_structure": "a calculated one, made by putting other elements into a structure from the Materials Project or the Crystallography Open Database and relaxing it with the learned potential PET-OMat"}, "values": {"host_band_gap_eV": 2.24, "stable_charges": [1, 0], "transition_levels": [{"charges": "+1/0", "above_valence_band_eV": 2.21, "below_conduction_band_eV": 0.02, "kind": "shallow donor"}], "formation_energy_with_fermi_level_at_valence_band_top_eV": {"+1": -0.66, "0": 1.56, "-1": 4.36}, "formation_energy_with_fermi_level_in_mid_gap_eV": 0.46, "growth_for_these_energies": {"favours_the_defect": "most", "chemical_potentials_from_elements_at_0_K_eV": {"Al": -1.43, "Zn": -0.91}, "in_equilibrium_with": ["elemental Cu", "solid ZnAl₂Se₄ from the Materials Project"]}, "opposite_growth": {"chemical_potentials_from_elements_at_0_K_eV": {"Al": -2.27, "Zn": -1.38}, "in_equilibrium_with": ["solid ZnSe from the Materials Project", "solid Cu₂AlSe₃ from OQMD"], "adds_to_formation_energy_eV": 0.36}}, "ground_state": {"method": "r²SCAN", "program": "our DFT code", "energy_above_hull_meV_per_atom": 0, "magnetic_order": "none"}, "notes_on_the_results": {"notes": ["Aligned by the mean electrostatic potential, HSE06's valence-band top lies 0.62 eV below r²SCAN's, and its conduction-band bottom 0.15 eV above r²SCAN's, whose gap is 1.47 eV with the supercell's settings. Unless it is said below, a deep level stays put while those edges move, so its depth changes by that edge's shift.", "The level (+1/0) is shallow: no deeper state of its electron was found by a search that began in PBEsol, and a hydrogen-like model with a calculated band mass of 0.15 free-electron masses binds it by roughly 0.024 eV. No negative state was found to be stable in the gap (though the crossing (+1/−1) lies only 0.27 eV inside the conduction band).", "At a charge of +1, it has 4 Se at 2.41 Å, where Zn had 4 Se at 2.45 Å.", "At a charge of −1 it or the atoms near it can rearrange, but the best such structure that was found misses being stable by 0.56 eV where it comes nearest: it has 3 Se at 2.45 to 2.53 Å, 1 Al at 2.62 Å, 1 Cu at 2.73 Å and 1 Zn at 2.93 Å, where Zn had 4 Se at 2.45 Å (of which 1 Se is now 3.76 Å away), and lies 1.5 Å off the site.", "With the Fermi level less than 0.66 eV above the valence-band top its energy is below zero, so it would form until it had pushed the Fermi level back."]}, "run_times": {"this_property": ["Our DFT code, r²SCAN single point (8 atoms, 75 k-points): 11 s on 4 vCPUs (AMD EPYC).", "Our DFT code, HSE06 single point (8 atoms, 75 k-points): 30 s on 16 vCPUs (AMD EPYC).", "Our DFT code, r²SCAN single point with band energies (8 atoms, 5×5×5 k-mesh, bands at 4 k-points): 12 s on 4 vCPUs (AMD EPYC).", "Our DFT code, r²SCAN DFPT Γ-point phonons, permittivity and Born charges with their ground state (8 atoms, 147 k-points, further k-points of its own for the field's response): 46 s on 16 vCPUs (AMD EPYC).", "pydefect, finite-size charge corrections, 10 runs: 2 to 3 s each on 4 vCPUs (AMD EPYC), summing to 22 s.", "Its runs, timed or not, include those on the perfect crystal, and any on an element, but not those behind its hull of competing phases."]}}